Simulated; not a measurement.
{"formula": "NiSe2O5", "space_group": "C2/c", "property": "refractive index and optical absorption", "method": {"name": "r²SCAN+U+rVV10 by independent particles, moved to HSE06's gap, without excitons, local fields, phonons or spin–orbit coupling", "program": "dft", "known_error": "We have no test on magnets, and in our tests on 54 other crystals with direct gaps over 1.2 eV, it missed the refractive index measured below the gap by 3% on average."}, "notes": ["In a magnet one shift for all transitions is crude, and those within an ion's own shell, which colour many such crystals, are missing. Local fields would lower the index and the absorption most for light polarised perpendicular to its chains.", "The onsets share the error of HSE06's gap. In our tests on 44 magnetic insulators of 3d metals, HSE06 missed the measured gap, mostly an edge of absorption, by 0.7 eV on average, and was usually too wide.", "The remaining notes are on the crystal's structure and ground state.", "In our tests on oxides of divalent Mn or Ni, the gap in r²SCAN with a U was mostly too narrow, by up to 1.8 eV.", "r²SCAN+U+rVV10 can choose the wrong magnetic order, or give one to a crystal that really has none."], "structure": {"cell": {"a": 12.498, "b": 4.624, "c": 7.831, "beta": 113.49}, "sites": [["Ni", "4a", 0, 0, 0], ["Se", "8f", 0.1447, 0.4667, 0.3386], ["O", "4e", 0, 0.672, 0.25], ["O", "8f", 0.1275, 0.2522, 0.1597], ["O", "8f", 0.1296, 0.2295, 0.4889]], "relaxed_in": "r²SCAN+U+rVV10 (U = 2.4 eV on Ni)", "starting_structure": "a calculated one from the Open Quantum Materials Database"}, "values": {"refractive_index_at_long_wavelengths": 2.02, "electronic_permittivity": 4.09, "refractive_index_at_589_nm": 2.08, "refractive_index_at_589_nm_by_polarisation": {"along b": 2.02, "at 3° from a": 2.1, "nearly perpendicular to the ab plane": 2.11}, "birefringence_at_long_wavelengths": 0.077, "birefringence_at_589_nm": 0.085, "abbe_number": 25, "onset_of_direct_absorption_at_1_per_μm_eV": 3.94, "onset_above_band_gap_eV": 0.29, "onset_of_direct_absorption_at_10_per_μm_eV": 4.75, "direct_absorption_at_589_nm_per_μm": 0, "efficiency_of_an_ideal_solar_cell_0.5_μm_thick_by_direct_absorption_percent": 0.1}, "ground_state": {"method": "r²SCAN+U+rVV10", "program": "dft", "energy_above_hull_meV_per_atom": 63, "magnetic_order": "antiferromagnetic"}, "notes_on_the_results": {"notes": ["Every transition is moved up by 1.02 eV, which makes the least direct gap 3.66 eV, as in HSE06. That is also its band gap, to within 0.02 eV.", "The transition across r²SCAN+U+rVV10's least direct gap is forbidden or nearly so: its Kane energy 2|p|²/m is under 0.01 eV. The first transition at that point whose mean Kane energy is 1 eV or more lies 2.00 eV higher.", "Some polarisation reaches 1 per μm at 3.90 eV, and at 4.51 eV all of them do, a spread of 0.61 eV. The first polarisation lies at 9° from a and the last at 8° from c, 81° apart.", "Up to 11 eV, the mean ε₂, smoothed by 0.1 eV, has peaks of 4.0 at 6.4 eV and 4.9 at 8.1 eV.", "The remaining notes are on the crystal's structure and ground state.", "The crystal lies 63 meV per atom above another structure of this formula, one from Alexandria in space group Pbcn."]}, "run_times": {"this_property": ["HSE06 single point with band energies (32 atoms, 18 k-points, bands at 7 k-points, spin-polarised): 67 s on 16 vCPUs (AMD EPYC).", "r²SCAN+U+rVV10 single point with independent-particle optics (32 atoms, 120 k-points, 271 bands, k·p interpolation between the k-points, spin-polarised): 6.3 min on 16 vCPUs (Intel Xeon).", "r²SCAN+U+rVV10 single point with independent-particle optics (32 atoms, 120 k-points, 1 k-point for the optics, 69 empty bands, spin-polarised): 2.5 min on 16 vCPUs (Intel Xeon).", "Together these used 2.6 vCPU-hours."]}}